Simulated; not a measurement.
{"formula": "Rb2Tl2Cl5", "space_group": "Ima2", "property": "Bader charges", "method": {"name": "r²SCAN+rVV10, with Bader's analysis of the density", "program": "our DFT code", "known_error": "In our tests on over 100 crystals, our DFT code's and VASP's mean charges of an element differed by 0.01 e in the median, and by about 0.3 e at most, in perchlorates, where our DFT code's match a calculation with all the electrons."}, "notes": ["Sites are numbered by element in the order of the structure's list, and are given only where an element's atoms differ by 0.05 e or more.", "A Bader charge is not an oxidation state: in a salt it's usually smaller, and in an alloy it also counts how the atoms share the space.", "Our own script averages the atoms' charges, and gives any maximum of the density on a bond between two like atoms of a non-metal or metalloid to those atoms.", "Electrons between the atoms, as in an electride, count as an atom's unless the density has a maximum there.", "The values leave out spin–orbit coupling."], "structure": {"cell": {"a": 22.381, "b": 8.059, "c": 7.065}, "sites": [["Rb", "8c", 0.1075, 0.0279, 0], ["Tl", "4a", 0, 0, 0.4998], ["Tl", "4b", 0.25, 0.5607, 0.0235], ["Cl", "4b", 0.25, 0.5708, 0.4628], ["Cl", "8c", 0.0163, 0.7499, 0.25], ["Cl", "8c", 0.1229, 0.0681, 0.499]], "relaxed_in": "r²SCAN+rVV10", "starting_structure": "a calculated one from the Alexandria database"}, "values": {"mean_charges_e": {"Rb": 0.88, "Tl": 0.87, "Cl": -0.7}, "charges_of_unlike_sites_e": {"Tl1": 1.02, "Tl2": 0.73, "Cl1": -0.78, "Cl2": -0.64, "Cl3": -0.73}, "mean_basin_volumes_Å3": {"Rb": 29.9, "Tl": 28.6, "Cl": 35.3}}, "ground_state": {"method": "r²SCAN+rVV10", "program": "our DFT code", "energy_above_hull_meV_per_atom": 98, "magnetic_order": "none"}, "notes_on_the_results": {"notes": ["The basins leave out 8% of the cell, where the density is under 0.001 electrons per bohr³."]}, "run_times": {"this_property": ["Our DFT code, r²SCAN+rVV10 single point with Bader charges (18 atoms, 144 k-points): 49 s on 16 vCPUs (Intel Xeon)."]}}